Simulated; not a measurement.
{"formula": "Y2Zr8O19", "space_group": "P-4m2", "property": "band gap", "method": {"name": "HSE06, without phonons or spin–orbit coupling, but for the values that name the coupling", "program": "dft", "known_error": "In our tests on 150 semiconductors to which it gave 1 to 4 eV, HSE06 missed the measured gap by 0.3 eV on average, and was up to about 1 eV too narrow in ionic ones."}, "notes": ["HSE06's band edges were sought on its k-mesh, at points where the ground state's bands lie at or near their edges, and where its own levels pointed to a narrower gap. So a place that symmetry doesn't fix is usually taken from those bands, and is only rough.", "Coordinates of k are in the reciprocal axes of the conventional cell."], "structure": {"cell": {"a": 3.623, "c": 26.03}, "sites": [["Y", "2g", 0, 0.5, 0.4415], ["Zr", "2g", 0, 0.5, 0.0488], ["Zr", "2g", 0, 0.5, 0.2454], ["Zr", "2g", 0, 0.5, 0.6555], ["Zr", "2g", 0, 0.5, 0.8532], ["O", "1a", 0, 0, 0], ["O", "1b", 0.5, 0.5, 0], ["O", "1c", 0.5, 0.5, 0.5], ["O", "2e", 0, 0, 0.1017], ["O", "2e", 0, 0, 0.2028], ["O", "2e", 0, 0, 0.3031], ["O", "2e", 0, 0, 0.4022], ["O", "2f", 0.5, 0.5, 0.0942], ["O", "2f", 0.5, 0.5, 0.1898], ["O", "2f", 0.5, 0.5, 0.287], ["O", "2f", 0.5, 0.5, 0.3855]], "relaxed_in": "r²SCAN", "starting_structure": "a calculated one from the Alexandria database"}, "values": {"band_gap_eV": 3.68, "gap_type": "indirect", "valence_top_at": "near k = (0.08, 0, 0)", "conduction_bottom_at": "M", "least_direct_gap_eV": 3.85, "least_direct_gap_at": "M", "band_gap_with_spin_orbit_eV": 3.68}, "measured": ["Measured on Zr0.8Y0.2O1.9 (alloy, Fm-3m): optical gap 6.0 eV (direct allowed transition fit; aerosol-assisted CVD film, Tauc plot)."], "ground_state": {"method": "r²SCAN", "program": "dft", "energy_above_hull_meV_per_atom": 103, "band_gap_eV": 2.71, "magnetic_order": "none"}, "notes_on_the_results": {"notes": ["Spin–orbit coupling doesn't change the gap in r²SCAN on this structure, and so is taken not to change HSE06's."]}, "run_times": {"this_property": ["HSE06 single point with band energies (29 atoms, 49 k-points, bands at 6 k-points): 94 s on 16 vCPUs (AMD EPYC).", "r²SCAN+SOC single point with band energies (29 atoms, 49 k-points, with a search for the band edges over many further k-points): 2.0 min on 16 vCPUs (AMD EPYC).", "Together these used 58 vCPU-minutes.", "Of these, the runs added for a study of the band edges with spin–orbit coupling (methods run: r²SCAN+SOC) used 33 vCPU-minutes.", "A calculation may also rest on runs that weren't added for it."]}}